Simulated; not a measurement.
{"material": "R-3m MoB₂(10-11) on P4/nmm ZrSiS(001)", "family": "joints between two conductors", "design": {"substrate": "ZrSiS", "film": "MoB2", "fit": 1}, "method": "One abrupt interface between two stoichiometric slabs in vacuum, at 0 K, with the film strained to the substrate. Indices are on the axes of each space group's standard setting. Each crystal was relaxed beforehand in r²SCAN+rVV10 in VASP. The learned potential PET-MAD ranked its faces and endings, and with D3 chose the arrangement, and but for magnetic metals and some other magnets set the film's thinning and inner displacements and each slab's far face, which DFT holds as they are. r²SCAN+rVV10 in our DFT code (PAW, 480 eV, dipole correction) relaxed up to 6 Å on each side of the interface, and the same atoms of each slab alone, for up to three pairs of endings. The values are those of the pair with the highest work of separation less the cost of its two cuts, which is the potential's less what the bare slabs gain in DFT.", "check_against_measurements": {"summary": "The works were compared with published values for 30 pairs. The 6 pairs of solid elements, whose values rest on estimated surface energies, were 0.27 J/m² off (root mean square), but the 24 of a metal on a carbide, nitride or boride, mostly measured as liquid drops and then raised by 28% (the median by which the solid metals' calculated surface energies exceed their liquids' measured surface tensions), were 1.3 J/m² too high on average, and their differences hardly beat predicting none (1.15 against 1.26 J/m²). The work functions of 41 faces, nearly all of elements, were 0.31 eV off, and 0.11 eV too low on average. Works between other compounds, and the distance, are unchecked. About a fifth of the library was added after this comparison: most of its magnets, ordered alloys and semimetals, every crystal of over 24 atoms, and those with Pr, Nd or a noble gas.", "properties": {"work of separation": {"bar": "missed, with an error in a change of 1.18 J/m², against a bar of 0.45 and 1.44 for predicting no change", "least_change_taken_as_resolved": "1.45 J/m²"}, "contact potential": {"bar": "missed, with an error in a change of 0.41 eV, against a bar of 0.30 and 0.82 for predicting no change", "least_change_taken_as_resolved": "0.45 eV"}}}, "warnings": ["Nothing tests how far the two crystals would react in time, or whether this interface could be grown. Other faces, endings or oxygen contents can give very different values."], "caution": "Some of these results are doubtful; see the notes after them.", "substrate": {"formula": "ZrSiS", "space_group": "P4/nmm", "lattice_lengths_A": [3.544, 3.544, 8.116], "face": "(001)", "cells_in_the_ending": 1, "outer_planes_before_relaxing": "S, Zr at 0.9 Å", "on_the_relaxed_bare_face": "each element's outermost atom lies at a depth of 0.0 Å for S, 1.0 Å for Zr and 3.1 Å for Si", "bare_work_function_eV": 4.8}, "film": {"formula": "MoB2", "space_group": "R-3m", "lattice_lengths_A": [3.009, 3.009, 20.905], "face": "(10-11)", "cells_in_the_ending": 1, "outer_planes_before_relaxing": "MoB, MoB at 0.8 Å, B at 1.3 Å, B at 2.2 Å", "on_the_relaxed_bare_face": "each element's outermost atom lies at a depth of 0.0 Å for B and 0.2 Å for Mo", "note": "The lattice lengths are the unstrained crystal's, and the bare levels the strained film's.", "bare_work_function_eV": 4.45}, "fit": "5 cells of MoB₂(10-11) on 8 of ZrSiS(001), with [1-10-1] along [100], in 100.5 Å² and 246 atoms; the film is strained by −0.6% and −4.3% in the plane and +1.2% along its normal", "values": {"work_of_separation_J_per_m2": 2.02, "shortest_distance_across_A": 1.91, "contact_potential_eV": -0.35}, "standard_errors": {}, "definitions": {"work_of_separation_J_per_m2": "The energy to part the interface into two relaxed slabs, with the film still strained.", "shortest_distance_across_A": "The shortest distance between an atom of the substrate and one of the film.", "contact_potential_eV": "The film's work function less the substrate's, on the bare faces that join."}, "search": ["the learned potential PET-MAD, with D3's dispersion, relaxed 30 placings of 3 pairs of endings, and has a work of separation of 2.27 J/m² for this one", "ZrSiS ends, before relaxing and in one cell of its face, in S, Zr at 0.9 Å", "MoB₂ ends, before relaxing and in one cell of its face, in MoB, MoB at 0.8 Å, B at 1.3 Å, B at 2.2 Å"], "other_endings": ["in the same DFT with MoB₂ ending in B, MoB at 0.5 Å, MoB at 1.2 Å, B at 1.7 Å, which ranks 0.56 J/m² behind: contact potential +0.40 eV and work of separation 1.25 J/m², with a bare work function of 5.21 eV for MoB₂ and B–S nearest across (its joined cell's furthest atom, of B, moved 0.26 Å)", "in the same DFT with MoB₂ ending in B, B at 0.9 Å, MoB at 1.4 Å, MoB at 2.1 Å, which ranks 0.94 J/m² behind: contact potential +0.42 eV and work of separation 1.13 J/m², with a bare work function of 5.22 eV for MoB₂ and B–S nearest across (its joined cell's furthest atom, of B, moved 0.28 Å)"], "bonding": "shortest distance across 1.91 Å (B–S, the film's atom first); contacts within 1.17 times their covalent radii and 0.7 Å of both atoms' shortest: B–S 2.0 per nm² at 1.91–2.00 Å, Mo–S 10.9 per nm² at 2.41–2.88 Å, B–Zr 2.0 per nm² at 2.77–2.92 Å, Mo–Zr 2.0 per nm² at 3.43 Å", "structure": {"cell_A": [[-7.088, 0.0, 0.0], [-3.544, -14.175, 0.0], [0.0, 0.0, 43.2]], "symbols": "S Zr Si Si Zr S S Zr Si Si Zr S S Zr Si Si Zr S S Zr Si Si Zr S S Zr Si Si Zr S S Zr Si Si Zr S S Zr Si Si Zr S S Zr Si Si Zr S S Zr Si Si Zr S S Zr Si Si Zr S S Zr Si Si Zr S S Zr Si Si Zr S S Zr Si Si Zr S S Zr Si Si Zr S S Zr Si Si Zr S S Zr Si Si Zr S B B B Mo Mo B B B B Mo Mo B B B B Mo Mo B B B B Mo Mo B B B B Mo Mo B B B B Mo Mo B B B B Mo Mo B B B B Mo Mo B B B B Mo Mo B B B B Mo Mo B B B B Mo Mo B B B B Mo Mo B B B B Mo Mo B B B B Mo Mo B B B B Mo Mo B B B B Mo Mo B B B B Mo Mo B B B B Mo Mo B B B B Mo Mo B B B B Mo Mo B B B B Mo Mo B B B B Mo Mo B B B B Mo Mo B B B B Mo Mo B B B B Mo Mo B", "substrate_atoms": 96, "positions_from_the_learned_potential_A": [[-5.31, -10.63, 7.4], [-7.09, -8.86, 8.35], [-7.09, -10.63, 10.51], [-5.32, -8.86, 10.51], [-5.32, -10.63, 12.68], [-7.09, -8.86, 13.56], [-5.32, -10.63, 15.54], [-7.09, -8.86, 16.43], [-7.09, -10.64, 18.58], [-5.32, -8.85, 18.6], [-5.3, -10.61, 20.75], [-7.08, -8.97, 21.55], [-5.31, -7.09, 7.4], [-7.09, -5.31, 8.35], [-7.09, -7.09, 10.51], [-5.32, -5.32, 10.51], [-5.32, -7.09, 12.68], [-7.09, -5.32, 13.56], [-5.32, -7.09, 15.54], [-7.09, -5.32, 16.43], [-7.08, -7.08, 18.6], [-5.31, -5.33, 18.59], [-5.3, -7.1, 20.85], [-7.13, -5.22, 21.59], [-5.31, -3.54, 7.4], [-7.09, -1.77, 8.35], [-7.09, -3.54, 10.51], [-5.32, -1.77, 10.51], [-5.32, -3.54, 12.68], [-7.09, -1.77, 13.56], [-5.32, -3.54, 15.54], [-7.09, -1.77, 16.43], [-7.08, -3.55, 18.58], [-5.31, -1.78, 18.58], [-5.28, -3.58, 20.71], [-7.03, -1.83, 21.66], [-8.86, -10.63, 7.4], [-3.54, -8.86, 8.35], [-3.55, -10.63, 10.51], [-8.86, -8.86, 10.51], [-8.86, -10.63, 12.68], [-3.54, -8.86, 13.56], [-8.86, -10.63, 15.54], [-3.54, -8.86, 16.43], [-3.56, -10.63, 18.57], [-8.86, -8.85, 18.58], [-8.91, -10.63, 20.7], [-3.44, -8.86, 21.7], [-8.86, -7.09, 7.4], [-3.54, -5.31, 8.35], [-3.55, -7.09, 10.51], [-1.77, -5.32, 10.51], [-1.77, -7.09, 12.68], [-3.54, -5.32, 13.56], [-1.77, -7.09, 15.54], [-3.54, -5.32, 16.43], [-3.54, -7.09, 18.59], [-1.77, -5.31, 18.58], [-8.84, -7.09, 20.75], [-3.51, -5.35, 21.58], [-1.77, -3.54, 7.4], [-3.54, -1.77, 8.35], [-3.55, -3.54, 10.51], [-1.77, -1.77, 10.51], [-1.77, -3.54, 12.68], [-3.54, -1.77, 13.56], [-1.77, -3.54, 15.54], [-3.54, -1.77, 16.43], [-3.54, -3.54, 18.57], [-1.77, -1.76, 18.6], [-1.77, -3.52, 20.72], [-3.46, -1.78, 21.72], [-5.31, -14.17, 7.4], [-7.09, -12.4, 8.35], [-7.09, -14.17, 10.51], [-5.32, -12.4, 10.51], [-1.77, 0.0, 12.68], [-7.09, -12.4, 13.56], [-1.77, 0.0, 15.54], [-7.09, -12.4, 16.43], [-3.54, -0.01, 18.61], [-5.32, -12.4, 18.61], [-5.28, -14.17, 20.78], [-7.23, -12.4, 21.58], [-8.86, -14.17, 7.4], [-3.54, -12.4, 8.35], [-3.55, -14.17, 10.51], [-8.86, -12.4, 10.51], [-5.32, 0.0, 12.68], [-3.54, -12.4, 13.56], [-5.32, 0.0, 15.54], [-3.54, -12.4, 16.43], [-0.0, -0.0, 18.6], [-8.87, -12.41, 18.59], [-5.37, -0.02, 20.76], [-3.66, -12.27, 21.77], [-7.11, -3.55, 35.8], [-6.79, -2.13, 35.23], [-3.79, -2.74, 34.32], [-1.6, -3.2, 34.28], [-5.74, -3.84, 33.98], [-3.57, -4.29, 33.76], [-6.97, -2.08, 33.34], [-7.39, -3.48, 32.45], [-4.39, -4.12, 32.04], [-2.27, -4.55, 31.74], [-5.66, -2.36, 31.39], [-3.53, -2.8, 31.09], [-7.64, -3.43, 30.7], [-7.34, -1.99, 29.83], [-4.36, -2.63, 29.44], [-2.24, -3.06, 29.16], [-6.33, -3.71, 28.76], [-4.21, -4.14, 28.47], [-0.53, -1.94, 28.09], [-0.93, -3.34, 27.2], [-5.04, -3.97, 26.84], [-2.9, -4.41, 26.53], [-6.31, -2.21, 26.17], [-4.17, -2.65, 25.89], [-1.17, -3.29, 25.42], [-0.92, -1.85, 24.54], [-5.05, -2.43, 24.27], [-2.9, -2.88, 24.02], [-6.95, -3.55, 23.5], [-4.84, -3.97, 23.52], [-7.81, -6.39, 35.8], [-7.5, -4.96, 35.23], [-4.49, -5.58, 34.32], [-2.31, -6.04, 34.28], [-6.45, -6.68, 33.98], [-4.27, -7.12, 33.76], [-7.68, -4.91, 33.34], [-8.1, -6.32, 32.45], [-5.1, -6.95, 32.04], [-2.98, -7.39, 31.74], [-6.37, -5.2, 31.39], [-4.24, -5.63, 31.09], [-8.35, -6.26, 30.7], [-8.05, -4.83, 29.83], [-5.07, -5.47, 29.44], [-2.95, -5.89, 29.16], [-7.04, -6.55, 28.76], [-4.91, -6.97, 28.47], [-1.23, -4.77, 28.09], [-1.64, -6.18, 27.2], [-5.75, -6.8, 26.85], [-3.61, -7.24, 26.53], [-7.02, -5.05, 26.16], [-4.87, -5.48, 25.88], [-1.88, -6.11, 25.43], [-1.61, -4.67, 24.5], [-5.72, -5.3, 24.25], [-3.59, -5.73, 24.0], [-7.6, -6.4, 23.64], [-5.51, -6.86, 23.51], [-8.52, -9.22, 35.8], [-8.21, -7.8, 35.23], [-5.2, -8.41, 34.32], [-3.01, -8.87, 34.28], [-7.16, -9.51, 33.98], [-4.98, -9.96, 33.76], [-8.39, -7.75, 33.34], [-8.81, -9.15, 32.45], [-5.81, -9.79, 32.04], [-3.69, -10.22, 31.74], [-7.08, -8.03, 31.39], [-4.95, -8.47, 31.09], [-9.06, -9.1, 30.7], [-8.76, -7.66, 29.83], [-5.78, -8.3, 29.44], [-3.65, -8.73, 29.16], [-7.75, -9.38, 28.76], [-5.62, -9.81, 28.47], [-1.95, -7.61, 28.09], [-2.35, -9.01, 27.2], [-6.45, -9.64, 26.85], [-4.32, -10.08, 26.51], [-7.73, -7.9, 26.18], [-5.59, -8.33, 25.9], [-2.6, -8.95, 25.44], [-2.31, -7.5, 24.53], [-6.43, -8.15, 24.3], [-4.3, -8.58, 24.0], [-8.38, -9.19, 23.55], [-6.2, -9.68, 23.43], [-9.23, -12.06, 35.8], [-8.92, -10.63, 35.23], [-5.91, -11.25, 34.32], [-3.72, -11.71, 34.28], [-7.86, -12.35, 33.98], [-5.69, -12.79, 33.76], [-9.1, -10.58, 33.34], [-9.52, -11.99, 32.45], [-6.52, -12.62, 32.04], [-4.4, -13.06, 31.74], [-7.79, -10.87, 31.39], [-5.66, -11.3, 31.09], [-9.77, -11.93, 30.7], [-9.47, -10.5, 29.83], [-6.49, -11.14, 29.44], [-4.36, -11.56, 29.16], [-8.46, -12.22, 28.76], [-6.33, -12.64, 28.47], [-2.65, -10.44, 28.09], [-3.05, -11.84, 27.2], [-7.16, -12.46, 26.84], [-5.03, -12.9, 26.54], [-8.42, -10.71, 26.14], [-6.29, -11.15, 25.86], [-3.27, -11.78, 25.44], [-3.0, -10.35, 24.51], [-7.14, -10.96, 24.22], [-4.98, -11.43, 24.01], [-9.07, -12.09, 23.54], [-6.88, -12.52, 23.45], [-6.4, -0.72, 35.8], [-9.63, -13.47, 35.23], [-6.62, -14.09, 34.32], [-0.89, -0.37, 34.28], [-5.03, -1.0, 33.98], [-2.86, -1.45, 33.76], [-9.81, -13.42, 33.34], [-6.68, -0.65, 32.45], [-3.68, -1.28, 32.04], [-1.56, -1.72, 31.74], [-8.5, -13.7, 31.39], [-6.37, -14.14, 31.09], [-6.93, -0.59, 30.7], [-10.18, -13.33, 29.83], [-7.2, -13.97, 29.44], [-1.53, -0.22, 29.16], [-5.62, -0.88, 28.76], [-3.5, -1.3, 28.47], [-3.36, -13.27, 28.09], [-0.22, -0.5, 27.22], [-4.33, -1.13, 26.85], [-2.2, -1.58, 26.54], [-9.13, -13.55, 26.18], [-7.0, -13.99, 25.89], [-0.46, -0.45, 25.48], [-3.73, -13.19, 24.58], [-7.85, -13.8, 24.25], [-2.17, -0.1, 24.1], [-6.28, -0.71, 23.67], [-4.14, -1.15, 23.45]], "relaxed_positions_A": [[-5.31, -10.63, 7.4], [-7.09, -8.86, 8.35], [-7.09, -10.63, 10.51], [-5.32, -8.86, 10.51], [-5.32, -10.63, 12.68], [-7.09, -8.86, 13.56], [-5.32, -10.63, 15.54], [-7.09, -8.86, 16.43], [-7.08, -10.64, 18.6], [-5.32, -8.85, 18.64], [-5.31, -10.62, 20.8], [-7.12, -8.95, 21.61], [-5.31, -7.09, 7.4], [-7.09, -5.31, 8.35], [-7.09, -7.09, 10.51], [-5.32, -5.32, 10.51], [-5.32, -7.09, 12.68], [-7.09, -5.32, 13.56], [-5.32, -7.09, 15.54], [-7.09, -5.32, 16.43], [-7.08, -7.09, 18.63], [-5.31, -5.32, 18.62], [-5.31, -7.08, 20.86], [-7.16, -5.24, 21.66], [-5.31, -3.54, 7.4], [-7.09, -1.77, 8.35], [-7.09, -3.54, 10.51], [-5.32, -1.77, 10.51], [-5.32, -3.54, 12.68], [-7.09, -1.77, 13.56], [-5.32, -3.54, 15.54], [-7.09, -1.77, 16.43], [-7.08, -3.54, 18.61], [-5.3, -1.78, 18.61], [-5.3, -3.58, 20.75], [-7.03, -1.82, 21.72], [-8.86, -10.63, 7.4], [-3.54, -8.86, 8.35], [-3.55, -10.63, 10.51], [-8.86, -8.86, 10.51], [-8.86, -10.63, 12.68], [-3.54, -8.86, 13.56], [-8.86, -10.63, 15.54], [-3.54, -8.86, 16.43], [-3.55, -10.62, 18.61], [-8.86, -8.85, 18.59], [-8.88, -10.63, 20.73], [-3.46, -8.85, 21.76], [-8.86, -7.09, 7.4], [-3.54, -5.31, 8.35], [-3.55, -7.09, 10.51], [-1.77, -5.32, 10.51], [-1.77, -7.09, 12.68], [-3.54, -5.32, 13.56], [-1.77, -7.09, 15.54], [-3.54, -5.32, 16.43], [-3.55, -7.09, 18.62], [-1.78, -5.31, 18.6], [-8.85, -7.08, 20.76], [-3.52, -5.35, 21.66], [-1.77, -3.54, 7.4], [-3.54, -1.77, 8.35], [-3.55, -3.54, 10.51], [-1.77, -1.77, 10.51], [-1.77, -3.54, 12.68], [-3.54, -1.77, 13.56], [-1.77, -3.54, 15.54], [-3.54, -1.77, 16.43], [-3.54, -3.54, 18.6], [-1.76, -1.77, 18.62], [-1.77, -3.52, 20.77], [-3.48, -1.81, 21.78], [-5.31, -14.17, 7.4], [-7.09, -12.4, 8.35], [-7.09, -14.17, 10.51], [-5.32, -12.4, 10.51], [-1.77, 0.0, 12.68], [-7.09, -12.4, 13.56], [-1.77, 0.0, 15.54], [-7.09, -12.4, 16.43], [-3.54, -0.0, 18.64], [-5.32, -12.41, 18.63], [-5.28, -14.18, 20.82], [-7.15, -12.42, 21.66], [-8.86, -14.17, 7.4], [-3.54, -12.4, 8.35], [-3.55, -14.17, 10.51], [-8.86, -12.4, 10.51], [-5.32, 0.0, 12.68], [-3.54, -12.4, 13.56], [-5.32, 0.0, 15.54], [-3.54, -12.4, 16.43], [0.01, -0.0, 18.64], [-8.86, -12.42, 18.61], [-5.33, -0.03, 20.8], [-3.57, -12.28, 21.78], [-7.11, -3.55, 35.93], [-6.8, -2.12, 35.36], [-3.79, -2.74, 34.45], [-1.6, -3.2, 34.4], [-5.74, -3.84, 34.11], [-3.57, -4.29, 33.89], [-6.98, -2.08, 33.47], [-7.39, -3.48, 32.58], [-4.4, -4.11, 32.17], [-2.28, -4.55, 31.87], [-5.67, -2.36, 31.52], [-3.54, -2.79, 31.21], [-7.65, -3.42, 30.83], [-7.35, -1.99, 29.95], [-4.37, -2.63, 29.57], [-2.24, -3.05, 29.29], [-6.34, -3.71, 28.89], [-4.21, -4.13, 28.6], [-0.52, -1.94, 28.21], [-0.94, -3.34, 27.31], [-5.03, -3.96, 26.97], [-2.91, -4.4, 26.63], [-6.3, -2.2, 26.25], [-4.18, -2.64, 25.99], [-1.19, -3.28, 25.53], [-0.95, -1.84, 24.62], [-5.05, -2.41, 24.36], [-2.91, -2.87, 24.13], [-6.97, -3.54, 23.62], [-4.87, -3.97, 23.61], [-7.82, -6.39, 35.93], [-7.51, -4.96, 35.36], [-4.5, -5.58, 34.45], [-2.31, -6.03, 34.4], [-6.45, -6.67, 34.11], [-4.28, -7.12, 33.89], [-7.69, -4.91, 33.47], [-8.1, -6.32, 32.58], [-5.11, -6.95, 32.17], [-2.99, -7.38, 31.87], [-6.38, -5.19, 31.52], [-4.25, -5.63, 31.21], [-8.35, -6.26, 30.83], [-8.06, -4.83, 29.95], [-5.08, -5.46, 29.57], [-2.95, -5.89, 29.29], [-7.05, -6.54, 28.89], [-4.92, -6.97, 28.6], [-1.23, -4.77, 28.2], [-1.65, -6.17, 27.31], [-5.74, -6.79, 26.97], [-3.62, -7.24, 26.63], [-7.02, -5.03, 26.26], [-4.88, -5.47, 25.99], [-1.88, -6.1, 25.54], [-1.64, -4.66, 24.58], [-5.73, -5.29, 24.36], [-3.59, -5.72, 24.13], [-7.61, -6.4, 23.75], [-5.53, -6.85, 23.62], [-8.53, -9.22, 35.93], [-8.22, -7.79, 35.36], [-5.21, -8.41, 34.45], [-3.02, -8.87, 34.4], [-7.16, -9.51, 34.11], [-4.99, -9.96, 33.89], [-8.4, -7.75, 33.47], [-8.81, -9.15, 32.58], [-5.81, -9.78, 32.17], [-3.69, -10.22, 31.87], [-7.09, -8.03, 31.52], [-4.96, -8.46, 31.21], [-9.06, -9.09, 30.83], [-8.77, -7.66, 29.95], [-5.79, -8.3, 29.57], [-3.66, -8.72, 29.29], [-7.76, -9.38, 28.89], [-5.63, -9.8, 28.6], [-1.94, -7.6, 28.2], [-2.37, -9.01, 27.31], [-6.45, -9.64, 26.97], [-4.33, -10.08, 26.62], [-7.73, -7.88, 26.27], [-5.6, -8.32, 26.02], [-2.61, -8.94, 25.55], [-2.33, -7.49, 24.62], [-6.43, -8.15, 24.41], [-4.3, -8.59, 24.11], [-8.39, -9.17, 23.65], [-6.22, -9.68, 23.57], [-9.24, -12.06, 35.93], [-8.92, -10.63, 35.36], [-5.92, -11.25, 34.45], [-3.73, -11.7, 34.4], [-7.87, -12.34, 34.11], [-5.7, -12.79, 33.89], [-9.11, -10.58, 33.47], [-9.52, -11.99, 32.58], [-6.52, -12.62, 32.17], [-4.4, -13.05, 31.87], [-7.79, -10.86, 31.52], [-5.66, -11.3, 31.21], [-9.77, -11.93, 30.83], [-9.48, -10.5, 29.95], [-6.5, -11.13, 29.57], [-4.37, -11.56, 29.29], [-8.46, -12.21, 28.89], [-6.34, -12.64, 28.6], [-2.64, -10.44, 28.2], [-3.07, -11.84, 27.32], [-7.16, -12.46, 26.97], [-5.04, -12.91, 26.67], [-8.44, -10.7, 26.23], [-6.3, -11.14, 25.97], [-3.29, -11.78, 25.55], [-3.04, -10.34, 24.61], [-7.15, -10.96, 24.33], [-5.01, -11.42, 24.12], [-9.12, -12.07, 23.67], [-6.93, -12.5, 23.55], [-6.4, -0.72, 35.93], [-9.63, -13.46, 35.36], [-6.63, -14.08, 34.45], [-0.89, -0.36, 34.4], [-5.03, -1.0, 34.11], [-2.86, -1.45, 33.89], [-9.81, -13.42, 33.47], [-6.69, -0.65, 32.58], [-3.69, -1.28, 32.17], [-1.57, -1.71, 31.87], [-8.5, -13.7, 31.52], [-6.37, -14.13, 31.21], [-6.94, -0.59, 30.83], [-10.18, -13.33, 29.95], [-7.2, -13.97, 29.57], [-1.53, -0.22, 29.29], [-5.63, -0.87, 28.89], [-3.5, -1.3, 28.6], [-3.35, -13.27, 28.21], [-0.24, -0.5, 27.33], [-4.33, -1.13, 26.97], [-2.21, -1.58, 26.65], [-9.14, -13.54, 26.29], [-7.02, -13.98, 26.0], [-0.47, -0.45, 25.59], [-3.78, -13.18, 24.68], [-7.86, -13.79, 24.34], [-2.18, -0.07, 24.22], [-6.3, -0.69, 23.77], [-4.15, -1.13, 23.54]], "largest_force_eV_per_A": 0.076}, "notes_on_the_results": {"warnings": ["ZrSiS has few states at its Fermi level, which its faces, strain or doping can therefore move, and it's calculated without spin–orbit coupling."]}, "run_times": ["structure search with the learned potential PET-MAD and D3 (246 atoms): 1,077 s on 16 vCPUs (AMD EPYC).", "r²SCAN+rVV10 relaxation of a slab in our DFT code, 7 runs (96 to 246 atoms): 51 to 882 s each on 16 vCPUs (Intel Xeon).", "r²SCAN+rVV10 single point of a slab in our DFT code, 3 runs (246 atoms): 306 to 636 s each on 60 vCPUs (AMD EPYC, Intel Xeon).", "r²SCAN+rVV10 single point of a slab in our DFT code, 5 runs (96 to 150 atoms): 195 to 384 s each on 16 vCPUs (Intel Xeon)."]}